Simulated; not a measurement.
{"formula": "Y3GaS6", "space_group": "Cmc2_1", "property": "Raman spectrum", "method": {"name": "harmonic modes at Γ, from force constants, Born charges and Raman tensors by perturbation theory in r²SCAN, with Placzek's formula for a powder's areas at 532 nm and 300 K, off resonance", "program": "The DFT code, with our own scripts for the modes, their symmetries and their areas", "known_error": "In our tests on 40 insulators, half of 110 measured Raman lines were met within 1.4%, and nine in ten within 7%; the line of largest area was the one that is measured strongest in 8 of 10 crystals (whose spectra we took from memory), and no efficiency was set against a measured one."}, "notes": ["Strongest means of largest area. Widths aren't calculated, and a narrow line may stand taller.", "Only a few kinds of bond are examined in naming a mode's motion, so it may also stretch others.", "The remaining notes are on the crystal's structure and ground state.", "The gap in r²SCAN is typically 20 to 30% too narrow, by our tests."], "caution": "Some of these results are doubtful; see the notes after them.", "structure": {"cell": {"a": 10.694, "b": 13.287, "c": 6.451}, "sites": [["Y", "4a", 0, 0.0984, 0], ["Y", "8b", 0.185, 0.4002, 0.0875], ["Ga", "4a", 0, 0.2996, 0.6251], ["S", "4a", 0, 0.2832, 0.2758], ["S", "4a", 0, 0.459, 0.7691], ["S", "8b", 0.1626, 0.03, 0.2928], ["S", "8b", 0.1647, 0.2331, 0.8025]], "relaxed_in": "r²SCAN", "starting_structure": "a calculated one from the Materials Project"}, "values": {"lines_allowed_by_symmetry": 57, "strongest_line_cm-1": 255, "strongest_line_percent_of_area": 7, "strongest_line_efficiency_1e-9_per_cm_per_sr": 130, "total_efficiency_1e-9_per_cm_per_sr": 1800, "lines": [{"frequency_cm-1": 83, "symmetry": "A2", "area_percent_of_strongest": 8, "kinetic_energy_and_motion": "Y 46%, Ga 31%, S 24%"}, {"frequency_cm-1": 86, "symmetry": "A1", "area_percent_of_strongest": 64, "kinetic_energy_and_motion": "Y 64%, S 33%"}, {"frequency_cm-1": 89, "symmetry": "B1", "area_percent_of_strongest": 22, "kinetic_energy_and_motion": "Y 81%, S 18%"}, {"frequency_cm-1": 93, "symmetry": "B2", "area_percent_of_strongest": 1, "kinetic_energy_and_motion": "Y 66%, S 22%"}, {"frequency_cm-1": 96, "symmetry": "A2", "area_percent_of_strongest": "<1", "kinetic_energy_and_motion": "Y 78%, S 21%"}, {"frequency_cm-1": 97, "symmetry": "B1", "area_percent_of_strongest": 2, "kinetic_energy_and_motion": "Y 66%, S 17%, Ga 17%"}, {"frequency_cm-1": 100, "symmetry": "A1", "area_percent_of_strongest": 35, "kinetic_energy_and_motion": "Ga 52%, S 25%, Y 23%"}, {"frequency_cm-1": 104, "symmetry": "A2", "area_percent_of_strongest": 16, "kinetic_energy_and_motion": "Y 54%, Ga 25%, S 21%"}, {"frequency_cm-1": 110, "symmetry": "A1", "area_percent_of_strongest": 87, "kinetic_energy_and_motion": "Y 79%, S 16%"}, {"frequency_cm-1": 114, "symmetry": "B2", "area_percent_of_strongest": 10, "kinetic_energy_and_motion": "Ga 41%, Y 32%, S 27%"}, {"frequency_cm-1": 117, "symmetry": "B2", "area_percent_of_strongest": 6, "kinetic_energy_and_motion": "Y 73%, S 16%"}, {"frequency_cm-1": 119, "symmetry": "B1", "area_percent_of_strongest": 9, "kinetic_energy_and_motion": "Y 37%, Ga 35%, S 28%"}, {"frequency_cm-1": 124, "symmetry": "A2", "area_percent_of_strongest": "<1", "kinetic_energy_and_motion": "Y 75%, S 24%"}, {"frequency_cm-1": 125, "symmetry": "A1", "area_percent_of_strongest": 24, "kinetic_energy_and_motion": "Y 36%, S 35%, Ga 29%"}, {"frequency_cm-1": 135, "symmetry": "B2", "area_percent_of_strongest": "<1", "kinetic_energy_and_motion": "Y 40%, Ga 38%, S 22%"}, {"frequency_cm-1": 136, "symmetry": "A2", "area_percent_of_strongest": "<1", "kinetic_energy_and_motion": "Y 74%, S 19%"}, {"frequency_cm-1": 143, "symmetry": "B2", "area_percent_of_strongest": 8, "kinetic_energy_and_motion": "Y 77%, S 18%"}, {"frequency_cm-1": 166, "symmetry": "A1", "area_percent_of_strongest": 19, "kinetic_energy_and_motion": "Y 66%, S 30%"}, {"frequency_cm-1": 170, "symmetry": "A1", "area_percent_of_strongest": 63, "kinetic_energy_and_motion": "S 73%, Y 21%; stretches Y–S"}, {"frequency_cm-1": 177, "symmetry": "B1", "area_percent_of_strongest": 10, "kinetic_energy_and_motion": "S 81%, Y 19%; stretches Y–S"}, {"frequency_cm-1": 177, "symmetry": "A2", "area_percent_of_strongest": 5, "kinetic_energy_and_motion": "S 87%; stretches Y–S"}, {"frequency_cm-1": 178, "symmetry": "A1", "area_percent_of_strongest": 4, "kinetic_energy_and_motion": "S 49%, Y 36%, Ga 15%"}, {"frequency_cm-1": 181, "symmetry": "B1", "area_percent_of_strongest": 42, "kinetic_energy_and_motion": "S 53%, Y 46%"}, {"frequency_cm-1": 202, "symmetry": "A2", "area_percent_of_strongest": 13, "kinetic_energy_and_motion": "S 85%, Y 15%; turns GaS₄ groups"}, {"frequency_cm-1": 204, "symmetry": "B2", "area_percent_of_strongest": 4, "kinetic_energy_and_motion": "Y 78%, S 19%"}, {"frequency_cm-1": 206, "symmetry": "B1", "area_percent_of_strongest": 1, "kinetic_energy_and_motion": "S 80%, Y 19%; stretches Y–S"}, {"frequency_cm-1": 209, "symmetry": "A1", "area_percent_of_strongest": 36, "kinetic_energy_and_motion": "S 63%, Y 37%; stretches Y–S"}, {"frequency_cm-1": 216, "symmetry": "B1", "area_percent_of_strongest": 10, "kinetic_energy_and_motion": "S 85%; stretches Y–S"}, {"frequency_cm-1": 220, "symmetry": "B2", "area_percent_of_strongest": 15, "kinetic_energy_and_motion": "S 80%, Y 20%; stretches Y–S"}, {"frequency_cm-1": 222, "symmetry": "A2", "area_percent_of_strongest": 12, "kinetic_energy_and_motion": "S 95%; stretches Y–S"}, {"frequency_cm-1": 225, "symmetry": "B1", "area_percent_of_strongest": 27, "kinetic_energy_and_motion": "S 86%; stretches Y–S"}, {"frequency_cm-1": 227, "symmetry": "A1", "area_percent_of_strongest": 21, "kinetic_energy_and_motion": "S 69%, Y 25%; stretches Y–S"}, {"frequency_cm-1": 229, "symmetry": "B1", "area_percent_of_strongest": 49, "kinetic_energy_and_motion": "S 69%, Y 30%; stretches Y–S"}, {"frequency_cm-1": 229, "symmetry": "B2", "area_percent_of_strongest": 80, "kinetic_energy_and_motion": "S 82%, Y 18%; stretches Y–S"}, {"frequency_cm-1": 230, "symmetry": "A2", "area_percent_of_strongest": 4, "kinetic_energy_and_motion": "S 77%, Y 22%; stretches Y–S"}, {"frequency_cm-1": 233, "symmetry": "A2", "area_percent_of_strongest": 2, "kinetic_energy_and_motion": "S 91%"}, {"frequency_cm-1": 234, "symmetry": "B2", "area_percent_of_strongest": 50, "kinetic_energy_and_motion": "S 79%; stretches Y–S"}, {"frequency_cm-1": 236, "symmetry": "A1", "area_percent_of_strongest": 57, "kinetic_energy_and_motion": "S 78%, Y 19%; stretches Y–S"}, {"frequency_cm-1": 244, "symmetry": "A1", "area_percent_of_strongest": 73, "kinetic_energy_and_motion": "S 73%, Y 18%; stretches Y–S"}, {"frequency_cm-1": 249, "symmetry": "B2", "area_percent_of_strongest": 23, "kinetic_energy_and_motion": "S 81%; stretches Y–S"}, {"frequency_cm-1": 252, "symmetry": "A2", "area_percent_of_strongest": 11, "kinetic_energy_and_motion": "S 87%; bends GaS₄ groups"}, {"frequency_cm-1": 255, "symmetry": "A1", "area_percent_of_strongest": 100, "kinetic_energy_and_motion": "S 82%; stretches Y–S"}, {"frequency_cm-1": 257, "symmetry": "B1", "area_percent_of_strongest": 44, "kinetic_energy_and_motion": "S 79%; stretches Y–S"}, {"frequency_cm-1": 258, "symmetry": "B2", "area_percent_of_strongest": 17, "kinetic_energy_and_motion": "S 87%; stretches Y–S"}, {"frequency_cm-1": 282, "symmetry": "B2", "area_percent_of_strongest": 12, "kinetic_energy_and_motion": "S 84%; stretches Y–S"}, {"frequency_cm-1": 291, "symmetry": "B1", "area_percent_of_strongest": 9, "kinetic_energy_and_motion": "S 85%; stretches Y–S"}, {"frequency_cm-1": 323, "symmetry": "B2", "area_percent_of_strongest": 11, "kinetic_energy_and_motion": "S 83%, Ga 17%; stretches Ga–S antisymmetrically"}, {"frequency_cm-1": 323, "symmetry": "A1", "area_percent_of_strongest": 6, "kinetic_energy_and_motion": "S 84%"}, {"frequency_cm-1": 330, "symmetry": "A1", "area_percent_of_strongest": 70, "kinetic_energy_and_motion": "S 91%; stretches Ga–S"}, {"frequency_cm-1": 331, "symmetry": "B2", "area_percent_of_strongest": 19, "kinetic_energy_and_motion": "S 90%; stretches Ga–S"}, {"frequency_cm-1": 331, "symmetry": "A2", "area_percent_of_strongest": 55, "kinetic_energy_and_motion": "S 93%; stretches Y–S"}, {"frequency_cm-1": 337, "symmetry": "A1", "area_percent_of_strongest": 39, "kinetic_energy_and_motion": "S 81%; stretches Ga–S antisymmetrically"}, {"frequency_cm-1": 343, "symmetry": "B1", "area_percent_of_strongest": 17, "kinetic_energy_and_motion": "S 81%, Ga 16%; stretches Ga–S antisymmetrically"}, {"frequency_cm-1": 345, "symmetry": "B2", "area_percent_of_strongest": 5, "kinetic_energy_and_motion": "S 95%; stretches Y–S"}, {"frequency_cm-1": 348, "symmetry": "A2", "area_percent_of_strongest": 7, "kinetic_energy_and_motion": "S 77%, Ga 21%; stretches Ga–S antisymmetrically"}, {"frequency_cm-1": 367, "symmetry": "A1", "area_percent_of_strongest": 57, "kinetic_energy_and_motion": "S 81%, Ga 18%; stretches Ga–S"}, {"frequency_cm-1": 374, "symmetry": "B2", "area_percent_of_strongest": 6, "kinetic_energy_and_motion": "S 81%, Ga 18%; stretches Ga–S"}], "optical_modes_by_where_symmetry_allows_them": {"Raman": "13A2", "Raman and infrared": "16A1 + 12B1 + 16B2"}, "mean_electronic_permittivity": 5.94}, "ground_state": {"method": "r²SCAN", "program": "dft", "energy_above_hull_meV_per_atom": 0, "magnetic_order": "none"}, "notes_on_the_results": {"notes": ["The line at 110 cm⁻¹ is 87% as strong as the strongest, so a small error could make them change places.", "In the vibration at 255 cm⁻¹, with the largest move of an atom taken as 0.1 Å, the first-order changes of length include −0.02 to +0.03 Å for Ga–S (2.26 to 2.31 Å long) and −0.12 to +0.08 Å for Y–S (2.67 to 3.03 Å long, and changing most at 2.89).", "For the three strongest lines, the sites with at least 15% of the kinetic energy are: S4 (55%) and S3 (21%) in the A1 line at 255 cm⁻¹; Y2 (54%) and Y1 (25%) in the A1 line at 110 cm⁻¹; S2 (37%) and S4 (33%) in the B2 line at 229 cm⁻¹. An element's sites are numbered in the structure's order.", "With a least direct gap of only 2.53 eV in r²SCAN, the Raman strengths are rough, and in our test a gap of 1.2 eV gave ZnO the wrong strongest line. They grow fast as a gap narrows, so any error in the gap shows in them, and a laser of 2.33 eV that is near the real gap, or above it, gives other strengths, by resonance.", "Polar modes are given at their transverse frequencies, with only the Raman area that is scattered within about 15 cm⁻¹ of those. Their longitudinal and oblique waves scatter at other frequencies, up to 386 cm⁻¹, and are left out of the lines, the total and the shares.", "A separate calculation of its harmonic spectrum, by frozen waves, found no imaginary mode at its own wavevectors."]}, "run_times": {"this_property": ["r²SCAN DFPT Γ-point phonons, permittivity and Born charges with their ground state (20 atoms, 48 k-points, further k-points of its own for the field's response): 91 s on 16 vCPUs (AMD EPYC).", "r²SCAN DFPT Raman tensors and χ⁽²⁾ with their ground state (20 atoms, 36 k-points, further k-points of its own for the field's response): 3.9 min on 16 vCPUs (AMD EPYC).", "Together these used 86 vCPU-minutes."]}}